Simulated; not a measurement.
{"formula": "Cd3Te2S", "space_group": "P3m1", "property": "refractive index and optical absorption", "method": {"name": "r²SCAN+rVV10 by independent particles, moved to HSE06's gap, without excitons, local fields, phonons or spin–orbit coupling", "program": "dft", "known_error": "In our tests on 54 crystals with direct gaps over 1.2 eV, it missed the refractive index measured below the gap by 3% on average, while Abbe numbers were about a quarter too high, and absorption near the edge was often only half the measured."}, "notes": ["If p, d or f levels of Te form a band edge, spin–orbit coupling mixes them, which can shrink the spread between polarisations.", "The remaining notes are on the crystal's structure and ground state.", "The ground state's two gaps alone don't show whether spin–orbit coupling has inverted the bands.", "Without spin–orbit coupling, a narrow gap in r²SCAN+rVV10 of a compound of Sb, Te, Hg or Tl can be too wide as well as too narrow.", "With spin–orbit coupling a gap in r²SCAN+rVV10 is usually too narrow, unless the bands are inverted, so it needn't be nearer the real one than the gap without."], "caution": "Some of these results are doubtful; see the notes after them.", "structure": {"cell": {"a": 4.449, "c": 10.93}, "sites": [["Cd", "1a", 0, 0, 0], ["Cd", "1b", "1/3", "2/3", 0.356], ["Cd", "1c", "2/3", "1/3", 0.6457], ["Te", "1a", 0, 0, 0.7437], ["Te", "1b", "1/3", "2/3", 0.0977], ["S", "1c", "2/3", "1/3", 0.414]], "relaxed_in": "r²SCAN+rVV10", "starting_structure": "a calculated one from the Alexandria database"}, "values": {"refractive_index_at_long_wavelengths": 2.61, "electronic_permittivity": 6.79, "refractive_index_at_589_nm": 2.76, "refractive_index_at_589_nm_by_polarisation": {"across c": 2.72, "along c": 2.83}, "birefringence_at_long_wavelengths": 0.023, "birefringence_at_589_nm": 0.105, "abbe_number": null, "onset_of_direct_absorption_at_1_per_μm_eV": 1.06, "onset_above_band_gap_eV": 0.07, "onset_of_direct_absorption_at_10_per_μm_eV": 2.91, "direct_absorption_at_589_nm_per_μm": 3.8, "efficiency_of_an_ideal_solar_cell_0.5_μm_thick_by_direct_absorption_percent": 27.1}, "ground_state": {"method": "r²SCAN+rVV10", "program": "dft", "energy_above_hull_meV_per_atom": 45, "magnetic_order": "none"}, "notes_on_the_results": {"notes": ["Every transition is moved up by 0.44 eV, which makes the least direct gap 0.99 eV, as in HSE06. That is also its band gap.", "The transition across r²SCAN+rVV10's least direct gap, at Γ, is allowed: its Kane energy 2|p|²/m is 2.5 eV, as a mean over polarisations (3.7 across c and 0.00 along c). That is summed over the 2 transitions within about 0.03 eV of the lowest.", "Some polarisation reaches 1 per μm at 1.02 eV, and at 1.51 eV all of them do, a spread of 0.48 eV. By axis, it is first reached at 1.02 eV across c and 1.51 eV along c.", "Up to 8 eV, the mean ε₂, smoothed, has a peak of 14 at 5.5 eV.", "Light of 589 nm lies above the direct gap, so the index there is the real part of a complex one, which we haven't tested and which can change fast with the wavelength. The mean index rises by 0.1353 from 656 to 486 nm, for an Abbe number of 13.0, which doesn't count, since the crystal absorbs at or near those wavelengths.", "Sunlight (AM1.5G) offers 48.6 mA/cm² above the band gap of 0.99 eV, of which a film 500 nm thick on a mirror, with no reflection at its front, absorbs 42.1. With only the radiative loss of a perfect absorber with that gap, a film's efficiency would be 27.1%.", "Spin–orbit coupling, which is left out, narrows the least direct gap by 0.30 eV, and may move the onsets by as much. The absorption at 589 nm could then be much stronger. A solar cell's efficiency could be far from this one.", "The onsets share the error of HSE06's gap. In our tests on 27 semiconductors to which it gave under 1 eV, HSE06 missed the measured gap by 0.2 eV on average."]}, "run_times": {"this_property": ["HSE06 single point (6 atoms, 72 k-points): 22 s on 16 vCPUs (AMD EPYC).", "r²SCAN+rVV10 single point with independent-particle optics, 2 runs (6 atoms, 243 k-points): 29 s (1 k-point for the optics, 11 empty bands) and 6.5 min (34 empty bands) on 4 vCPUs (Intel Xeon).", "Together these used 34 vCPU-minutes."]}}